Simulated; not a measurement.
{"formula": "HfTiN2", "space_group": "I4_1/amd", "property": "orbital make-up of the electronic states", "method": {"name": "r²SCAN, with Löwdin's projections of the states", "program": "our DFT code", "known_error": "In our tests on 61 crystals, our DFT code and VASP agreed within 0.05 eV on a centre and 1 point on a share nine times in ten, but another choice of orbitals often changes a share by 10 to 60% of itself, and typically moves a centre by 0.1 eV, or by 0.3 for an early metal's d and 0.7 for a metal's p."}, "notes": ["Our DFT code projects the states on free atoms' orbitals, made orthogonal by Löwdin's method, and our own script averages over energy, so counts and shares are approximate.", "A shell's centre is the mean energy of the middle 80% of its filled states, over all its element's atoms, and its marks are the means around their 10% and 90% points. Its count includes its share of the bonds, so a formally empty shell has one too.", "What a shell has below the lowest energy that is counted, as in the 2s bands of N, O and F, is left out, so its count can be short.", "Energies are from the Fermi level, and states are counted down to −12 eV. A shell may have gaps between its marks, so its centre is a mean and needn't be a level. Weight in a distant band can pull a mark far out, and the centre too.", "Densities of states are of both spins, and are converged to about 5%, except beside narrow peaks and in dips. Those at the Fermi level are averaged over about 0.1 eV, so beside a steep edge they take in its tail.", "The rest of the states lies in shells that aren't named, such as most elements' outer s, or in no orbital, as between the atoms. Most metals' empty p shells aren't projected on, so their neighbours' counts and shares take in part of that weight.", "These states are calculated without spin–orbit coupling, which would split Hf 5d."], "values": {"filled_shells": {"Hf 5d": {"electrons_per_atom": 2.3, "centre_eV": -5.12, "lower_mark_eV": -7.5, "upper_mark_eV": -0.9}, "Ti 3d": {"electrons_per_atom": 2.5, "centre_eV": -3.53, "lower_mark_eV": -6.6, "upper_mark_eV": -0.3}, "N 2p": {"electrons_per_atom": 4.2, "centre_eV": -5.64, "lower_mark_eV": -7.4, "upper_mark_eV": -3.8}}, "states_at_the_fermi_level_per_eV_per_atom": 0.38, "mean_states_per_eV_per_atom_in_ranges_from_the_fermi_level": {"−1.5 to 0 eV": 0.26, "−0.3 to 0 eV": 0.35, "0 to 0.3 eV": 0.43, "0 to 1.5 eV": 0.65}, "shares_at_the_fermi_level_percent": {"Ti 3d": 61, "Hf 5d": 22, "N 2p": 14, "the rest": 3}, "states_at_the_fermi_level_per_eV_per_atom_of_its_element": {"Hf 5d": 0.34, "Ti 3d": 0.94, "N 2p": 0.1}}, "structure": {"origin_choice": 2, "cell": {"a": 4.407, "c": 8.779}, "sites": [["Hf", "4a", 0, 0.75, 0.125], ["Ti", "4b", 0, 0.25, 0.375], ["N", "8e", 0, 0.25, 0.1267]], "relaxed_in": "r²SCAN", "starting_structure": "a calculated one from the Alexandria database"}, "ground_state": {"method": "r²SCAN", "program": "our DFT code", "energy_above_hull_meV_per_atom": 39, "magnetic_order": "none"}, "notes_on_the_results": {"notes": ["Within 1.5 eV of the Fermi level the density of states, per eV and atom and averaged over about 0.1 eV, is highest (0.86) at +1.25 eV. Within 1.5 eV of the Fermi level it is lowest (0.14) at the lower end of that range."]}, "run_times": {"this_property": ["Our DFT code, r²SCAN single point with density of states (8 atoms, 9×9×9 k-mesh, 17×17×17 k-mesh for the density of states): 12 s on 16 vCPUs (AMD EPYC)."]}}